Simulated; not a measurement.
{"title": "Later ligand exchange, on amorphous SiO₂ with 4.1 OH per nm²: first Cu(acac)₂ binds at O–H and loses acac as Hacac; and in this step the grafted group loses acac as Hacac to another O–H", "sort": "later ligand exchange", "process": "Steps of this sort occur in a precursor's half-cycle of atomic layer deposition. These molecules and this surface are one of many combinations that were calculated for comparison, and need not be a working process.", "equation": "O–H* + O–Cu(acac)* → (O)₂Cu* + Hacac", "notation": "A star marks what is bound to the surface. The atoms before a grafted atom count the surface's hydrogens that its ligands have taken, and it may be bonded to more. acac is acetylacetonato.", "surface": "amorphous SiO₂ with 4.1 OH per nm², carrying the product of O–H* + Cu(acac)₂ → O–Cu(acac)* + Hacac. Its Cu atom is bonded to one O and one OH of the face's own", "molecules": ["Cu(acac)₂, bis(acetylacetonato)copper", "Hacac, acetylacetone (enol)"], "series": [{"series": "on amorphous SiO₂ with 4.1 OH per nm²: first M(acac)₂ binds at O–H and loses acac as Hacac; and in this step the grafted group loses acac as Hacac to another O–H", "what_changes": "the central atom M", "here": "Cu"}, {"series": "on amorphous SiO₂ with 4.1 OH per nm²: first CuL₂ binds at O–H and loses L as HL; and in this step the grafted group loses L as HL to another O–H", "what_changes": "the ligand L", "here": "acac"}], "method": {"slab": "The slab was cut from a glass that the learned potential PET-MAD-S 1.6 quenched from the melt, and that r²SCAN+rVV10 relaxed to zero stress. Its lower part is held, and the cut bonds there are capped with H or OH. That potential chose which silanols to condense, and annealed the top, and r²SCAN+rVV10 then chose among several forms. This is one patch of 1.5 nm² of one glass, whose sites differ from each other and from other patches'. It has strained small rings, and hollows about 5 Å deep. The first exchange was kept to silanols with another Si's within 3.2 Å, so that a second is in reach. For this record DFT relaxed all but the 34 held atoms of the slab's 115 (CuSi₂₉C₅H₁₈O₆₂), in a periodic cell of 12.05 by 12.04 Å at 91° (1.45 nm²) that is 27.5 Å high.", "dft": "Plane-wave PAW DFT in our DFT code, with a cutoff of 540 eV (around which the plane waves fade out), the Γ point alone, Gaussian smearing of 0.01 eV and a dipole correction. Each gas is one molecule in a box, at the same cutoff. Structures were converged on r²SCAN+rVV10's own forces, to 0.03 eV/Å unless a doubt says otherwise, by our optimiser, in which a learned potential only chooses the next point. Each energy is then a single point with a search for lower electronic states, magnetic ones included. The values in HSE06-D3(BJ), rev-vdW-DF2, RPBE and ωB97M-V are such single points on r²SCAN+rVV10's structures, and not those methods' own minima or saddles. RPBE has no dispersion term, so can put a state that dispersion binds, as it does a large adsorbed molecule, far too high.", "search": "Paths were searched with the potential PET-MAD (PET-MAD-S 1.6, learned from r²SCAN without spin), with D3(BJ) added. From 12 choices of reacting atoms it relaxed 202 poses with the bonds half made, tried to climb from 32 of them to saddles, and drove the bonds from 20 other starts, and found 23 paths, repeats included. The choices were of these sorts: at an OH bonded to one Cu and one Si, with that group's own hydrogen; at an OH bonded to one Si, with that group's own hydrogen; at an OH bonded to one Cu and one Si, with the proton of a neighbour, an OH bonded to one Si. A second learned potential made 175 further searches for saddles. The path that is given began as the second potential's proposal. 8 of the lowest paths were then tried in DFT. The record gives one that runs downhill from the gas if there is one, and otherwise the lowest, preferring those without side reactions. Each saddle has a negative curvature in DFT, and was followed down on both sides. A lower path, or another reaction altogether, may exist.", "zero_point_terms": "They are harmonic, from the vibrations of 11 atoms at and around the reacting bonds, with all the others held. Each is for r²SCAN+rVV10's own states, and needn't suit a method whose value is between others. None is given for a value whose free molecule isn't wholly among those atoms.", "warnings": "The optimiser's points go through the program's interface for dynamics, which can warn of a trajectory's energy whenever the search jumps to an unrelated structure. A real change of electronic state at a given structure shows against its single point, and is then listed as a doubt."}, "known_errors": ["This sort of step missed our check against measurements. Against 4 measured apparent activation energies, of silanes with silica's OH and of water with Al–CH₃, with zero-point terms added, r²SCAN+rVV10 was off by 0.27 eV on average (31% of their mean size), and too low in 2. On the same structures the error was 0.26 eV (30%) in HSE06-D3(BJ), 0.28 eV (33%) in rev-vdW-DF2, 0.48 eV (56%) in RPBE. Of 5 differences over 0.3 eV between those cases, r²SCAN+rVV10 had the right sign in 3, and was off by 0.45 eV (55%) on average. One reference was measured in supercritical CO₂, and one is our slope through two measured rates. No barrier of a metal precursor, or on a nitride, was checked. As a rough test of energies, one molecule's ligand exchanges in r²SCAN+rVV10 released this share of a whole cycle's measured heat, which includes the film's condensation: 72% for Al₂O₃.", "In 97 random steps of this kind, searched with one potential, a second search with twice the tries found a path more than 0.1 eV lower, or one with no barrier, in 16, where barriers averaged 0.9 eV. Three slower ones hadn't ended, and neither search can find a mechanism that wasn't among its routes.", "On our structures, mostly of non-metals, VASP's single points repeated 133 of r²SCAN+rVV10's barriers to 0.008 eV on average (1% of their mean size), and 159 reaction energies to 0.012 eV (1%). A finer k-mesh moved such values by under 0.01 eV on average (under 1%), and by 0.17 eV at most.", "Energies are electronic ones, extrapolated to no smearing, with no zero-point, thermal or entropy terms and no spin–orbit coupling. They hold for this slab and coverage, and the slab's size wasn't varied for this case."], "doubts": ["Some of these results are doubtful; see the notes after them."], "reacting_bonds": {"site_and_mechanism": "at an OH bonded to one Si, with that group's own hydrogen", "bonds_to_form": ["H100–O104", "Cu101–O99"], "bonds_to_break": ["O99–H100"], "bonds_free_to_break_or_stay": ["Cu101–O104", "Cu101–O108"]}, "outcome": "One saddle was found on the path. The path's largest rise is from the surface before the step to the products apart.", "values": [{"quantity": "barrier", "definition": "The energy of the saddle less that of the surface before the step. The path itself starts 0.05 eV above the latter, and no barrier between those two was calculated.", "eV": {"r²SCAN+rVV10": 0.83, "HSE06-D3(BJ)": 0.82, "rev-vdW-DF2": 0.8, "RPBE": 0.84, "ωB97M-V": 0.9}, "agreement": "The slab's 4 methods with dispersion span 0.10 eV, or 12% of r²SCAN+rVV10's value.", "zero_point_term_to_add_eV": {"r²SCAN+rVV10": -0.09}}, {"quantity": "reverse barrier", "definition": "The energy of the saddle less that of the path's end.", "eV": {"r²SCAN+rVV10": 0.03, "HSE06-D3(BJ)": 0.04, "rev-vdW-DF2": 0.03, "RPBE": 0.05, "ωB97M-V": 0.06}, "agreement": "The slab's 4 methods with dispersion span 0.03 eV.", "zero_point_term_to_add_eV": {"r²SCAN+rVV10": -0.07}}, {"quantity": "largest rise", "definition": "Each method's own largest rise from one state to a later one, between the reactants and the products, among the states that it calculated. In r²SCAN+rVV10 it's from the surface before the step to the products apart.", "eV": {"r²SCAN+rVV10": 1.95, "HSE06-D3(BJ)": 1.84, "rev-vdW-DF2": 1.69, "RPBE": 1.11, "ωB97M-V": 1.88}, "agreement": "The slab's 4 methods with dispersion span 0.26 eV, or 13% of r²SCAN+rVV10's value."}, {"quantity": "reaction energy", "definition": "The energy of the products apart less that of the surface before the step. It's negative where the step releases energy. The surface after was relaxed from this path's end, and may not be in its lowest form.", "eV": {"r²SCAN+rVV10": 1.95, "HSE06-D3(BJ)": 1.84, "rev-vdW-DF2": 1.69, "RPBE": 1.11, "ωB97M-V": 1.88}, "agreement": "The slab's 4 methods with dispersion agree on the sign, and span 0.26 eV, or 13% of r²SCAN+rVV10's value. RPBE, without dispersion, has the same sign as r²SCAN+rVV10."}, {"quantity": "reaction energy before anything leaves", "definition": "The energy of the path's end less that of the surface before the step.", "eV": {"r²SCAN+rVV10": 0.8, "HSE06-D3(BJ)": 0.78, "rev-vdW-DF2": 0.77, "RPBE": 0.79, "ωB97M-V": 0.84}, "agreement": "The slab's 4 methods with dispersion agree on the sign, and span 0.07 eV, or 9% of r²SCAN+rVV10's value. RPBE, without dispersion, has the same sign as r²SCAN+rVV10.", "zero_point_term_to_add_eV": {"r²SCAN+rVV10": -0.02}}, {"quantity": "desorption energy of what leaves", "definition": "The energy of the products apart less that of the path's end. It includes the surface's relaxation afterwards, and no barrier to it was searched for.", "eV": {"r²SCAN+rVV10": 1.15, "HSE06-D3(BJ)": 1.06, "rev-vdW-DF2": 0.92, "RPBE": 0.32, "ωB97M-V": 1.04}, "agreement": "The slab's 4 methods with dispersion agree on the sign, and span 0.23 eV, or 20% of r²SCAN+rVV10's value. RPBE, without dispersion, has the same sign as r²SCAN+rVV10."}], "rate_constants": {"about": "log₁₀ of rates in s⁻¹ over one saddle at one site, by harmonic transition-state theory. Each takes its method's energies, and r²SCAN+rVV10's quantum vibrations of the atoms that the zero-point terms cover, with those under 50 cm⁻¹ raised to that. The spread is that of the methods with dispersion. It isn't the whole error, since tunnelling, other paths, anharmonic motion and the other atoms' entropy are left out. None is given where a barrier is too low for the theory, or from a molecule that the method binds by under 3kT. They haven't been checked against measurements, and aren't rates of growth or etching.", "tables": [{"of": "From the surface before the step over the saddle. The products lie above this saddle, so the whole step can be far slower.", "rates": [{"celsius": 100, "log10_per_second": {"r²SCAN+rVV10": 2.3, "HSE06-D3(BJ)": 2.4, "rev-vdW-DF2": 2.7, "RPBE": 2.2, "ωB97M-V": 1.4}, "spread_in_decades": 1.3}, {"celsius": 200, "log10_per_second": {"r²SCAN+rVV10": 4.4, "HSE06-D3(BJ)": 4.4, "rev-vdW-DF2": 4.7, "RPBE": 4.2, "ωB97M-V": 3.6}, "spread_in_decades": 1.1}, {"celsius": 300, "log10_per_second": {"r²SCAN+rVV10": 5.7, "HSE06-D3(BJ)": 5.8, "rev-vdW-DF2": 5.9, "RPBE": 5.6, "ωB97M-V": 5.1}, "spread_in_decades": 0.8}, {"celsius": 400, "log10_per_second": {"r²SCAN+rVV10": 6.6, "HSE06-D3(BJ)": 6.7, "rev-vdW-DF2": 6.8, "RPBE": 6.5, "ωB97M-V": 6.1}, "spread_in_decades": 0.7}]}]}, "notes": ["A separate search over sites and conformers found no product of this equation alone that lies more than 0.05 eV below this path's."], "states": {"about": "All of these are r²SCAN+rVV10's, unless a key names another method. An atom's number is its place in the cell, and a bonded neighbour is any atom within about 1.3 times the sum of the covalent radii, which at a saddle can be a mere contact. Energies count from the surface before the step, with any arriving gas far away. An imaginary wavenumber is from DFT's curvature along a direction that the optimiser's model gave, so its size is a lower limit. Stiff vibrations are the harmonic ones above 1300 cm⁻¹, of the atoms around the reacting bonds alone. Atoms' moments are Hirshfeld's. A slab's gap and edges are those of the whole thin slab at its k-points, surface states and underside included, so they aren't the material's own. Where a molecule has no bound empty level, its LUMO is a state of its box. The dipole is the whole cell's, and is positive where its positive end is on top.", "in_order": [{"state": "the surface before the step", "is": "a minimum", "energy_eV": 0.0, "lengths_Å": {"H100–O104": 3.69, "Cu101–O99": 3.1, "O99–H100": 0.96, "Cu101–O104": 1.87, "Cu101–O108": 1.91}, "stiff_vibrations_per_cm": [1399, 1544, 3677, 3867], "bonded_neighbours_Å": {"O99": "H100 0.96, Si79 1.62", "H100": "O99 0.96", "Cu101": "O97 1.86, O104 1.87, O108 1.91, O96 2.02", "O104": "C103 1.27, Cu101 1.87", "O108": "C106 1.29, Cu101 1.91"}, "bader_charges_e": {"O99": -1.44, "H100": 0.61, "Cu101": 1.26, "O104": -1.18, "O108": -1.19}, "moments_muB": {"cell": 1.0, "Cu101": 0.67}, "gap_eV": {"r²SCAN+rVV10": 2.04, "HSE06-D3(BJ)": 4.02}, "band_edges_from_the_vacuum_eV": {"r²SCAN+rVV10": {"highest_filled": -5.81, "lowest_empty": -3.77}, "HSE06-D3(BJ)": {"highest_filled": -6.66, "lowest_empty": -2.65}}, "dipole_e_Å": 0.02}, {"state": "the path's start", "is": "a minimum", "energy_eV": 0.05, "lengths_Å": {"H100–O104": 1.98, "Cu101–O99": 3.2, "O99–H100": 0.96, "Cu101–O104": 1.89, "Cu101–O108": 1.92}}, {"state": "the saddle", "is": "a saddle", "energy_eV": 0.83, "lengths_Å": {"H100–O104": 1.23, "Cu101–O99": 2.01, "O99–H100": 1.16, "Cu101–O104": 2.75, "Cu101–O108": 1.9}, "angles_deg": {"O99–H100–O104": 168, "Cu101–O104–H100": 50, "H100–O99–Cu101": 82, "O104–Cu101–O99": 57, "O108–Cu101–O99": 89}, "imaginary_wavenumber_per_cm": 218, "stiff_vibrations_per_cm": [1340, 1410, 1516, 1593, 3584], "bonded_neighbours_Å": {"O99": "H100 1.16, Si79 1.63, Cu101 2.01", "H100": "O99 1.16, O104 1.23", "Cu101": "O108 1.90, O97 1.91, O96 1.95, O99 2.01", "O104": "H100 1.23, C103 1.28", "O108": "C106 1.28, Cu101 1.90"}, "bader_charges_e": {"O99": -1.47, "H100": 0.65, "Cu101": 1.27, "O104": -1.23, "O108": -1.21}, "moments_muB": {"cell": 1.0, "Cu101": 0.7}, "gap_eV": {"r²SCAN+rVV10": 1.74, "HSE06-D3(BJ)": 3.46}, "dipole_e_Å": 0.25}, {"state": "the path's end", "is": "a minimum", "energy_eV": 0.8, "lengths_Å": {"H100–O104": 1.06, "Cu101–O99": 1.94, "O99–H100": 1.39, "Cu101–O104": 2.99, "Cu101–O108": 1.93}, "stiff_vibrations_per_cm": [1370, 1462, 1547, 2076, 3607], "bonded_neighbours_Å": {"O99": "Si79 1.61, Cu101 1.94", "H100": "O104 1.06", "Cu101": "O97 1.91, O108 1.93, O99 1.94, O96 1.95", "O104": "H100 1.06, C103 1.29", "O108": "C106 1.27, Cu101 1.93"}, "bader_charges_e": {"O99": -1.48, "H100": 0.66, "Cu101": 1.27, "O104": -1.23, "O108": -1.21}, "moments_muB": {"cell": 1.0, "Cu101": 0.7}, "gap_eV": {"r²SCAN+rVV10": 2.15, "HSE06-D3(BJ)": 3.92}, "dipole_e_Å": 0.46}, {"state": "the surface after the step", "is": "a minimum", "lengths_Å": {"Cu101–O99": 1.82}, "stiff_vibrations_per_cm": [3721], "bonded_neighbours_Å": {"O99": "Si79 1.60, Cu101 1.82", "Cu101": "O99 1.82, O97 1.85, O96 1.94"}, "bader_charges_e": {"O99": -1.46, "Cu101": 1.23}, "moments_muB": {"cell": 1.0, "Cu101": 0.71}, "gap_eV": {"r²SCAN+rVV10": 1.62, "HSE06-D3(BJ)": 3.83}, "band_edges_from_the_vacuum_eV": {"r²SCAN+rVV10": {"highest_filled": -7.43, "lowest_empty": -5.81}, "HSE06-D3(BJ)": {"highest_filled": -8.58, "lowest_empty": -4.75}}, "dipole_e_Å": -0.49}, {"state": "the leaving gas", "is": "a molecule of C₅H₈O₂", "lengths_Å": {"H100–O104": 1.04}, "stiff_vibrations_per_cm": [1331, 1547, 1636, 2501], "bonded_neighbours_Å": {"H100": "O104 1.04", "O104": "H100 1.04, C103 1.31", "O108": "C106 1.25"}, "bader_charges_e": {"H100": 0.65, "O104": -1.2, "O108": -1.2}, "homo_lumo_gap_eV": {"r²SCAN+rVV10": 4.02, "HSE06-D3(BJ)": 4.88}}]}, "structures": {"about": "Positions in Å of the reacting groups and the atoms that hold them, with the vacuum along +z. The slab is periodic in its plane, so two bonded atoms may be printed a cell apart. The minima and saddles are r²SCAN+rVV10's.", "the path's start": "Si79 11.24 6.51 14.85; O96 7.94 5.10 15.57; O97 7.59 2.66 16.18; O99 11.49 5.18 15.74; H100 11.08 5.19 16.61; Cu101 8.81 3.86 16.88; C102 10.51 6.47 19.65; C103 10.27 5.19 18.92; O104 9.55 5.30 17.86; C105 10.85 4.00 19.35; C106 10.75 2.78 18.67; C107 11.56 1.60 19.11; O108 10.01 2.58 17.65; H109 9.55 6.93 19.89; H110 11.09 6.32 20.56; H111 11.04 7.16 18.99; H112 11.47 4.03 20.23; H113 12.04 1.77 20.07; H114 12.34 1.41 18.35; H115 10.93 0.71 19.14", "the saddle": "Si79 11.18 6.57 14.87; O96 8.19 5.27 15.62; O97 8.06 2.81 16.05; O99 11.06 5.31 15.90; H100 10.82 5.56 17.00; Cu101 9.56 4.00 16.17; C102 10.63 6.03 20.41; C103 10.78 5.23 19.15; O104 10.32 5.80 18.10; C105 11.38 3.97 19.20; C106 11.39 2.94 18.26; C107 12.19 1.71 18.56; O108 10.76 2.88 17.14; H109 9.57 6.21 20.58; H110 11.05 5.53 21.28; H111 11.10 7.01 20.28; H112 11.86 3.73 20.14; H113 12.69 1.78 19.53; H114 12.94 1.56 17.78; H115 11.54 0.83 18.54", "the path's end": "Si79 11.18 6.55 14.88; O96 8.19 5.29 15.63; O97 8.12 2.81 16.02; O99 11.04 5.30 15.89; H100 10.84 5.61 17.24; Cu101 9.59 4.02 16.12; C102 10.90 6.03 20.50; C103 10.98 5.27 19.22; O104 10.55 5.94 18.20; C105 11.49 3.98 19.21; C106 11.46 2.96 18.24; C107 12.25 1.71 18.52; O108 10.79 2.92 17.16; H109 9.87 6.34 20.66; H110 11.25 5.45 21.35; H111 11.49 6.95 20.41; H112 11.96 3.68 20.14; H113 12.77 1.76 19.47; H114 12.98 1.57 17.72; H115 11.60 0.84 18.49"}, "notes_on_the_results": {"doubts": ["The step draws O97 and O99, which are to hold Cu101, from 4.5 to 3.7 Å apart. Its energies include any strain of that, and may be far lower at a closer pair."]}, "run_times": ["search for the lowest product with the learned potential PET-MAD and D3(BJ), 2 runs (115 to 130 atoms): 407 to 957 s each on 16 vCPUs (AMD EPYC, Intel Xeon).", "first guesses at the step's saddles with the learned potential PET-MAD and D3(BJ), 2 runs (115 to 130 atoms): 730 to 904 s each on 16 vCPUs (AMD EPYC).", "relaxations with a learned potential, and not DFT, 2 runs (100 to 115 atoms): 17 to 59 s each on one shared H100.", "checks of the proposed structures with the learned potential PET-MAD and D3(BJ), 3 runs (115 to 130 atoms): 89 to 264 s each on 8 vCPUs (AMD EPYC, Intel Xeon).", "r²SCAN+rVV10 relaxation in our DFT code, with the learned potential PET-MAD choosing the steps, 12 runs (100 to 115 atoms): 30 to 514 s each on 16 vCPUs (AMD EPYC, Intel Xeon).", "r²SCAN+rVV10 single point in our DFT code, with a search for lower electronic states, 15 runs (100 to 115 atoms): 40 to 247 s each on 16 vCPUs (AMD EPYC, Intel Xeon, Intel Xeon 6975P-C).", "r²SCAN+rVV10 relaxation of a molecule in our DFT code, with the learned potential PET-MAD choosing the steps, 2 runs (29 atoms): 71 to 670 s each on 16 vCPUs (AMD EPYC).", "r²SCAN+rVV10 single point of a molecule in our DFT code, with a search for lower electronic states (29 atoms): 47 s on 16 vCPUs (AMD EPYC).", "search for the step's paths with the learned potential PET-MAD and D3(BJ) (115 atoms): 5,690 s on 16 vCPUs (AMD EPYC).", "searches for saddles and their ends with a learned potential, and not DFT, 3 runs (115 atoms): 32 to 219 s each on one shared H100.", "turning groups about their bonds, with no energies: 4 s on 4 vCPUs (AMD EPYC).", "r²SCAN+rVV10 search for saddles and their ends in our DFT code, with the learned potential PET-MAD choosing the steps (115 atoms): 3,189 s on 16 vCPUs (Intel Xeon).", "r²SCAN+rVV10 relaxation of a molecule in our DFT code, with the learned potential PET-MAD choosing the steps, 2 runs (15 atoms): 68 to 88 s each on 8 vCPUs (Intel Xeon).", "r²SCAN+rVV10 single point of a molecule in our DFT code, with a search for lower electronic states, 2 runs (15 atoms): 84 to 90 s each on 8 vCPUs (Intel Xeon).", "rev-vdW-DF2 single point of a molecule in our DFT code, with a search for lower electronic states (15 atoms): 30 s on 8 vCPUs (AMD EPYC).", "RPBE single point of a molecule in our DFT code, with a search for lower electronic states (15 atoms): 13 s on 8 vCPUs (AMD EPYC).", "HSE06-D3(BJ) single point of a molecule in our DFT code, with a search for lower electronic states (15 atoms): 31 s on 8 vCPUs (AMD EPYC).", "ωB97M-V single point of a molecule in our DFT code, with a search for lower electronic states (15 atoms): 107 s on 8 vCPUs (AMD EPYC).", "rev-vdW-DF2 single point in our DFT code, with a search for lower electronic states (115 atoms): 58 s on 16 vCPUs (AMD EPYC).", "RPBE single point in our DFT code, with a search for lower electronic states (115 atoms): 78 s on 16 vCPUs (AMD EPYC).", "HSE06-D3(BJ) single point in our DFT code, with a search for lower electronic states (115 atoms): 393 s on 16 vCPUs (Intel Xeon).", "ωB97M-V single point in our DFT code, with a search for lower electronic states (115 atoms): 2,224 s on 16 vCPUs (Intel Xeon).", "rev-vdW-DF2 single points on 3 structures in our DFT code, with a search for lower electronic states (115 atoms): 705 s on 16 vCPUs (Intel Xeon).", "RPBE single points on 3 structures in our DFT code, with a search for lower electronic states (115 atoms): 793 s on 16 vCPUs (Intel Xeon).", "HSE06-D3(BJ) single points on 3 structures in our DFT code, with a search for lower electronic states (115 atoms): 867 s on 16 vCPUs (AMD EPYC).", "ωB97M-V single points on 3 structures in our DFT code, with a search for lower electronic states (115 atoms): 9,229 s on 16 vCPUs (Intel Xeon).", "r²SCAN+rVV10 force constants by finite differences in our DFT code, 4 runs (100 to 115 atoms): 1,434 to 3,235 s each on 16 vCPUs (Intel Xeon).", "r²SCAN+rVV10 force constants by finite differences in our DFT code (15 atoms): 161 s on 8 vCPUs (AMD EPYC)."]}